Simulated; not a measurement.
{"subject": "A step of wet etching: the Si–O bond of Si(OSiH₃)F₂–OSiH₃, attacked in water by HF₂⁻, with 3 further water molecules", "context": "The cluster is a free molecule that stands for one site of SiO₂, with no lattice to hold it. The etchant is met in buffered and dilute HF. Clusters and etchants are crossed systematically, so this needn't be a workable etch, and one step's rate isn't a film's etch rate.", "cluster_smiles": "F[Si:1](F)(O[SiH3])[O:2][SiH3]", "etchant_smiles": "[F-:3].F", "numbered_atoms": "1 is the centre, 2 leaves it, and 3 or an atom like it attacks. Protons on N, O, S and halogens are free to move, so the names are of the starting forms.", "total_charge": -1, "method": {"search": "A learned potential (OrbMol-v2), with a correction for the solvent that we fitted to DFT, searched at random for the complexes, intermediates and saddles, with protons passing directly or by way of the other molecules. It kept only paths on which the named etchant breaks the named bond, though a water may bind the centre too, and which leave the cluster's other bonds whole. So an attack by another of the molecules, on another bond or on a capping group may be faster. Most of that search ran on a quicker network that we taught to copy the potential, which then refined the lowest. All structures are closed shells, so no path by way of radicals, or of the solid's own electrons and holes, was searched.", "structures_and_vibrations": "B3LYP-D4 in PySCF, in a C-PCM continuum of water with SMD's radii (but at least 2 Å for metals), then converged the lowest candidates, followed each saddle downhill to both its ends by relaxations in short steps, and gave the vibrations, by differences of its forces. Its basis is def2-SVP on H to F, and def2-TZVP on heavier atoms without the main groups' f functions, with diffuse functions on N, chalcogens and halogens. Every structure, vibration and energy here is from DFT or beyond. ", "energies": "Final energies are single points by PySCF, in the def2-TZVPD basis with density fitting, in SMD's continuum of water at 25 °C, with SMD18's radii for Br and I and at least 2 Å for each metal. Elements past Kr have def2's scalar-relativistic core potentials, and there is no other relativity, no spin–orbit coupling and no counterpoise correction. The second continuum is C-PCM, with 1.2 times the van der Waals radii (1.32 Å for H, and at least 2.4 Å for metals) and no surface tensions. The values in a vacuum are on the same structures. There most ions with two or more negative charges don't bind their last electrons, which only the basis holds in. CCSD(T) is a composite estimate of its basis limit in a vacuum, with ωB97M-V's solvation energy added: Hartree–Fock in quadruple zeta, MP2's correlation extrapolated from triple and quadruple zeta (both by PySCF), and Psi4's DLPNO-CCSD(T) less its local MP2 in triple zeta, with its normal cut-offs, but for a tight one on pairs and looser ones on triples. The bases are jun-cc-pV(n+d)Z for H, B to F and Al to Cl, cc-pwCVnZ for the d block, and aug-cc-pwCVnZ less its highest diffuse shell for the heavier p block, with core potentials from Cu on. The d block's outer cores and the heavier p block's d shells are correlated, and other cores are frozen. On 14 small reactions of ours, the local approximation was 0.014 eV (0.6% of their mean size) from canonical CCSD(T) on average, and at most 0.04 eV (3%), and bound every complex a little too weakly.", "charges_and_bond_orders": "Charges, Wiberg's bond orders (both in intrinsic atomic orbitals) and frontier levels are ωB97M-V's in SMD. Atoms are numbered by their lines in that point's own structure, and angles are in degrees.", "free_energies": "A free energy adds to each method's energy the zero-point and thermal terms of a rigid rotor and harmonic oscillator, with Grimme's free-rotor entropy for soft modes, at 1 mol/L. Each state is the lowest arrangement that was found for it, with no symmetry number or entropy of conformers, so values are for one bond. Changes of conformer and of hydrogen bonds, the moves of protons away from an intermediate's centre or within the reactants' and products' complexes, and a metal's uptake of water are all taken to be fast.", "barriers_and_rates": "The barrier is the largest rise in free energy along the path, from the separate reactants, their complex, or any intermediate that is reached before that rise's top. B3LYP-D4, with estimated thermal terms, judges which minima off the path are so reached. But where such a minimum seemed deep enough to raise the barrier, and its way in lay within about 30 kJ/mol of that top, ωB97M-V at 25 °C settles it for all methods. Every method's barrier is along the path that is lowest by ωB97M-V, which needn't be its own lowest. Rates are Eyring's, with no tunnelling or recrossing. The continuum is that of pure water at 25 °C at every temperature, which is a rough stand-in for a hot or concentrated bath, and its own entropy is counted in the energy. Bringing molecules together costs a gas's entropy here, so a barrier from the separate reactants probably grows too fast with temperature, by roughly 15 kJ/mol in 100 K, and these rates give no reliable activation energy."}, "known_errors": "These calculations missed their check against measurements, in every method. On 31 measured rates of molecules in water, ωB97M-V's barriers are 13 kJ/mol (17%) off on average, which is over a hundredfold in rate. It orders 49 of 53 clearly different pairs of molecules' rates rightly, but its differences are about as far off as the measured ones are large. Against 19 etch rates of Si, Ge and their compounds, each taken as one site's barrier, it's 27 kJ/mol (30%) off, and orders only 16 of 21 clear pairs rightly, so it doesn't predict selectivities. Its 22 activation energies are 30 kJ/mol (51%) too low on average. No molecule tested an oxidation, fluoride's attack on Si, or any bond of Si or Ge but Si–O, and nothing tested HfO₂, ZrO₂, a low-k film or any III–V compound but AlN. For Si–O bonds, ωB97M-V's barriers are 13 kJ/mol (19%) too high on average for four methylsiloxanes with H₃O⁺ and OH⁻, but 30 (30%) too low against six etch rates of silica. In our own tests, three new searches in place of the one, with an earlier and less thorough way of following them up, moved 102 barriers by 4 kJ/mol (6%) on average, 13 of them by over 10, and by at most 26. Converging and vibrating the structures again in a triple-zeta basis on every atom moved 21 smaller cases' barriers by 1.2 kJ/mol (1.4%) on average, and by at most 4. The forces leave out the grid's response. Adding it, on a finer grid, moved 34 structures' free energies by 0.3 kJ/mol on average (0.4% of a typical barrier), and by at most 3.", "separate_reactants": {"about": "The zero of every level is the cluster alone at 1 mol/L, and the etchant together with its waters at 1 mol/L, each in the continuum. The etchant's waters are arranged as in a further search, for forms with fewer hydrogen bonds, whose softer vibrations lower the free energy. ", "cluster": {"centre": "Si2", "centre's_charge": 2.09, "centre's_neighbours": [{"atoms": "Si2–O6", "group": "O(Si), which leaves", "length_ang": 1.59, "bond_order": 0.78, "charge": -1.02, "hydrogen_bonds_accepted": 0}, {"atoms": "Si2–F1", "group": "F", "length_ang": 1.597, "bond_order": 0.64, "charge": -0.58, "hydrogen_bonds_accepted": 0, "angle_from_the_leaving_atom": 109}, {"atoms": "Si2–F3", "group": "F", "length_ang": 1.596, "bond_order": 0.64, "charge": -0.58, "hydrogen_bonds_accepted": 0, "angle_from_the_leaving_atom": 109}, {"atoms": "Si2–O4", "group": "O(Si)", "length_ang": 1.589, "bond_order": 0.78, "charge": -1.02, "hydrogen_bonds_accepted": 0, "angle_from_the_leaving_atom": 115}], "highest_filled_eV": -11.351, "lowest_empty_eV": 0.655, "imaginary_modes_counted_as_real_per_cm": ["36i"]}, "etchant_with_its_waters": {"molecules": "HF₂⁻ + 3 H₂O", "highest_filled_eV": -11.33, "imaginary_modes_counted_as_real_per_cm": ["52i"]}}, "mechanism": "associative: the centre takes a new group, and the bond breaks afterwards", "lowest_path_found": [{"point": "the reactants' complex", "molecules": "Si₃H₆O₂F₂ + HF₂⁻ + 3 H₂O", "free_energy_at_25_C_kJ_per_mol": {"ωB97M-V": 32.1, "PBE0-D3(BJ)": 38.8, "r²SCAN-D4": 27.9, "LC-ωPBE-D3(BJ)": 40.3, "CCSD(T)": 38.9, "ωB97M-V in C-PCM": 35.4}, "energy_without_thermal_terms_by_ωB97M-V_kJ_per_mol": -46.2, "centre": "Si2", "centre's_charge": 2.06, "centre's_neighbours": [{"atoms": "Si2–O6", "group": "O(Si), which leaves", "length_ang": 1.595, "bond_order": 0.77, "charge": -1.01, "hydrogen_bonds_accepted": 0}, {"atoms": "Si2–F1", "group": "F", "length_ang": 1.605, "bond_order": 0.63, "charge": -0.58, "hydrogen_bonds_accepted": 0, "angle_from_the_leaving_atom": 106}, {"atoms": "Si2–F3", "group": "F", "length_ang": 1.595, "bond_order": 0.64, "charge": -0.57, "hydrogen_bonds_accepted": 0, "angle_from_the_leaving_atom": 112}, {"atoms": "Si2–O4", "group": "O(Si)", "length_ang": 1.595, "bond_order": 0.77, "charge": -1.01, "hydrogen_bonds_accepted": 0, "angle_from_the_leaving_atom": 117}]}, {"point": "saddle 1", "what": "Between the two ends of its descents, Si2–F9 forms.", "unstable_mode_per_cm": "149i", "that_mode_mostly_changes": ["Si2–F9"], "free_energy_at_25_C_kJ_per_mol": {"ωB97M-V": 31.8, "PBE0-D3(BJ)": 40.4, "r²SCAN-D4": 29.6, "LC-ωPBE-D3(BJ)": 42.6, "CCSD(T)": 41.7, "ωB97M-V in C-PCM": 33.7}, "energy_without_thermal_terms_by_ωB97M-V_kJ_per_mol": -48.9, "note": "By ωB97M-V, with the thermal terms, it lies under a neighbouring minimum, and so is no barrier from that side.", "centre": "Si2", "centre's_charge": 2.02, "centre's_neighbours": [{"atoms": "Si2–O6", "group": "O(Si), which leaves", "length_ang": 1.613, "bond_order": 0.75, "charge": -1.01, "hydrogen_bonds_accepted": 0}, {"atoms": "Si2–F1", "group": "F", "length_ang": 1.633, "bond_order": 0.58, "charge": -0.61, "hydrogen_bonds_accepted": 0, "angle_from_the_leaving_atom": 99}, {"atoms": "Si2–F3", "group": "F", "length_ang": 1.607, "bond_order": 0.63, "charge": -0.58, "hydrogen_bonds_accepted": 0, "angle_from_the_leaving_atom": 116}, {"atoms": "Si2–O4", "group": "O(Si)", "length_ang": 1.613, "bond_order": 0.75, "charge": -1.01, "hydrogen_bonds_accepted": 0, "angle_from_the_leaving_atom": 121}, {"atoms": "Si2–F9", "group": "F", "length_ang": 2.226, "bond_order": 0.19, "charge": -0.59, "hydrogen_bonds_accepted": 2, "angle_from_the_leaving_atom": 82}]}, {"point": "intermediate 1", "what": "an adduct", "molecules": "Si₃H₆O₂F₃⁻ + HF + 3 H₂O", "free_energy_at_25_C_kJ_per_mol": {"ωB97M-V": 10.4, "PBE0-D3(BJ)": 16.1, "r²SCAN-D4": 4.1, "LC-ωPBE-D3(BJ)": 18.9, "CCSD(T)": 18.6, "ωB97M-V in C-PCM": 10.8}, "energy_without_thermal_terms_by_ωB97M-V_kJ_per_mol": -77.1, "centre": "Si2", "centre's_charge": 1.99, "centre's_neighbours": [{"atoms": "Si2–O6", "group": "O(Si), which leaves", "length_ang": 1.665, "bond_order": 0.67, "charge": -1.01, "hydrogen_bonds_accepted": 1}, {"atoms": "Si2–F1", "group": "F", "length_ang": 1.716, "bond_order": 0.49, "charge": -0.62, "hydrogen_bonds_accepted": 0, "angle_from_the_leaving_atom": 91}, {"atoms": "Si2–F3", "group": "F", "length_ang": 1.703, "bond_order": 0.5, "charge": -0.61, "hydrogen_bonds_accepted": 1, "angle_from_the_leaving_atom": 90}, {"atoms": "Si2–O4", "group": "O(Si)", "length_ang": 1.669, "bond_order": 0.66, "charge": -1.01, "hydrogen_bonds_accepted": 1, "angle_from_the_leaving_atom": 119}, {"atoms": "Si2–F8", "group": "F", "length_ang": 1.638, "bond_order": 0.6, "charge": -0.59, "hydrogen_bonds_accepted": 0, "angle_from_the_leaving_atom": 121}]}, {"point": "saddle 2", "what": "Between the two ends of its descents, Si2–F8 forms, H20 moves from F8 to O11, H21 moves from O10 to O4 and H23 moves from O11 to O10.", "unstable_mode_per_cm": "141i", "that_mode_mostly_changes": ["Si2–F8", "O11–H20", "F8–H20"], "free_energy_at_25_C_kJ_per_mol": {"ωB97M-V": 32.8, "PBE0-D3(BJ)": 45.9, "r²SCAN-D4": 25.1, "LC-ωPBE-D3(BJ)": 43.6, "CCSD(T)": 50.8, "ωB97M-V in C-PCM": 39.6}, "energy_without_thermal_terms_by_ωB97M-V_kJ_per_mol": -51.4, "centre": "Si2", "centre's_charge": 1.95, "centre's_neighbours": [{"atoms": "Si2–O6", "group": "O(Si), which leaves", "length_ang": 1.684, "bond_order": 0.62, "charge": -1.03, "hydrogen_bonds_accepted": 0}, {"atoms": "Si2–F1", "group": "F", "length_ang": 1.675, "bond_order": 0.55, "charge": -0.63, "hydrogen_bonds_accepted": 0, "angle_from_the_leaving_atom": 96}, {"atoms": "Si2–F3", "group": "F", "length_ang": 1.711, "bond_order": 0.49, "charge": -0.6, "hydrogen_bonds_accepted": 1, "angle_from_the_leaving_atom": 97}, {"atoms": "Si2–O4", "group": "O(Si)", "length_ang": 1.729, "bond_order": 0.57, "charge": -1.0, "hydrogen_bonds_accepted": 1, "angle_from_the_leaving_atom": 99}, {"atoms": "Si2–F8", "group": "FH", "length_ang": 2.204, "bond_order": 0.21, "charge": -0.53, "hydrogen_bonds_accepted": 0, "angle_from_the_leaving_atom": 177}, {"atoms": "Si2–F9", "group": "F", "length_ang": 1.677, "bond_order": 0.53, "charge": -0.63, "hydrogen_bonds_accepted": 0, "angle_from_the_leaving_atom": 99}], "other_changing_bonds": [{"atoms": "F8–H20", "length_ang": 1.086, "bond_order": 0.46}, {"atoms": "O11–H20", "length_ang": 1.278, "bond_order": 0.36}], "other_imaginary_modes_counted_as_real_per_cm": ["30i"]}, {"point": "intermediate 2", "what": "an adduct", "molecules": "Si₃H₇O₂F₄⁻ + 3 H₂O", "free_energy_at_25_C_kJ_per_mol": {"ωB97M-V": 3.3, "PBE0-D3(BJ)": 16.9, "r²SCAN-D4": -1.4, "LC-ωPBE-D3(BJ)": 14.0, "CCSD(T)": 18.0, "ωB97M-V in C-PCM": 3.1}, "energy_without_thermal_terms_by_ωB97M-V_kJ_per_mol": -89.9, "note": "It's the same molecule as intermediate 3, but for its conformer and any protons away from the centre, with a like group named as the one that leaves. So no saddle need be crossed between them.", "centre": "Si2", "centre's_charge": 1.97, "centre's_neighbours": [{"atoms": "Si2–O6", "group": "O(Si), which leaves", "length_ang": 1.742, "bond_order": 0.55, "charge": -1.01, "hydrogen_bonds_accepted": 1}, {"atoms": "Si2–F1", "group": "F", "length_ang": 1.695, "bond_order": 0.52, "charge": -0.64, "hydrogen_bonds_accepted": 0, "angle_from_the_leaving_atom": 175}, {"atoms": "Si2–F3", "group": "F", "length_ang": 1.708, "bond_order": 0.49, "charge": -0.63, "hydrogen_bonds_accepted": 0, "angle_from_the_leaving_atom": 91}, {"atoms": "Si2–O4", "group": "OH(Si)", "length_ang": 1.941, "bond_order": 0.35, "charge": -0.84, "hydrogen_bonds_accepted": 0, "angle_from_the_leaving_atom": 88}, {"atoms": "Si2–F8", "group": "F", "length_ang": 1.685, "bond_order": 0.52, "charge": -0.64, "hydrogen_bonds_accepted": 0, "angle_from_the_leaving_atom": 90}, {"atoms": "Si2–F9", "group": "F", "length_ang": 1.682, "bond_order": 0.53, "charge": -0.64, "hydrogen_bonds_accepted": 0, "angle_from_the_leaving_atom": 93}]}, {"point": "intermediate 3", "what": "an adduct", "molecules": "Si₃H₇O₂F₄⁻ + 3 H₂O", "free_energy_at_25_C_kJ_per_mol": {"ωB97M-V": 2.1, "PBE0-D3(BJ)": 16.1, "r²SCAN-D4": -4.0, "LC-ωPBE-D3(BJ)": 14.9, "CCSD(T)": 15.9, "ωB97M-V in C-PCM": 3.4}, "energy_without_thermal_terms_by_ωB97M-V_kJ_per_mol": -94.5, "note": "It's the same molecule as intermediate 2, but for its conformer and any protons away from the centre, with a like group named as the one that leaves. So no saddle need be crossed between them.", "centre": "Si2", "centre's_charge": 1.96, "centre's_neighbours": [{"atoms": "Si2–O6", "group": "OH(Si), which leaves", "length_ang": 1.925, "bond_order": 0.37, "charge": -0.84, "hydrogen_bonds_accepted": 0}, {"atoms": "Si2–F1", "group": "F", "length_ang": 1.694, "bond_order": 0.52, "charge": -0.64, "hydrogen_bonds_accepted": 0, "angle_from_the_leaving_atom": 87}, {"atoms": "Si2–F3", "group": "F", "length_ang": 1.7, "bond_order": 0.49, "charge": -0.61, "hydrogen_bonds_accepted": 1, "angle_from_the_leaving_atom": 88}, {"atoms": "Si2–O4", "group": "O(Si)", "length_ang": 1.741, "bond_order": 0.55, "charge": -1.01, "hydrogen_bonds_accepted": 1, "angle_from_the_leaving_atom": 88}, {"atoms": "Si2–F8", "group": "F", "length_ang": 1.681, "bond_order": 0.53, "charge": -0.64, "hydrogen_bonds_accepted": 0, "angle_from_the_leaving_atom": 178}, {"atoms": "Si2–F9", "group": "F", "length_ang": 1.706, "bond_order": 0.49, "charge": -0.62, "hydrogen_bonds_accepted": 0, "angle_from_the_leaving_atom": 85}]}, {"point": "saddle 3", "what": "Between the two ends of its descents, Si2–O6 breaks.", "unstable_mode_per_cm": "69i", "that_mode_mostly_changes": ["Si2–O6"], "free_energy_at_25_C_kJ_per_mol": {"ωB97M-V": 12.1, "PBE0-D3(BJ)": 25.4, "r²SCAN-D4": 7.5, "LC-ωPBE-D3(BJ)": 28.4, "CCSD(T)": 21.9, "ωB97M-V in C-PCM": 14.3}, "energy_without_thermal_terms_by_ωB97M-V_kJ_per_mol": -79.8, "centre": "Si2", "centre's_charge": 2.02, "centre's_neighbours": [{"atoms": "Si2–O6", "group": "OH(Si), which leaves", "length_ang": 2.855, "bond_order": 0.06, "charge": -0.91, "hydrogen_bonds_accepted": 0}, {"atoms": "Si2–F1", "group": "F", "length_ang": 1.651, "bond_order": 0.58, "charge": -0.6, "hydrogen_bonds_accepted": 0, "angle_from_the_leaving_atom": 72}, {"atoms": "Si2–F3", "group": "F", "length_ang": 1.688, "bond_order": 0.53, "charge": -0.62, "hydrogen_bonds_accepted": 0, "angle_from_the_leaving_atom": 85}, {"atoms": "Si2–O4", "group": "O(Si)", "length_ang": 1.681, "bond_order": 0.65, "charge": -1.01, "hydrogen_bonds_accepted": 1, "angle_from_the_leaving_atom": 76}, {"atoms": "Si2–F8", "group": "F", "length_ang": 1.632, "bond_order": 0.59, "charge": -0.61, "hydrogen_bonds_accepted": 0, "angle_from_the_leaving_atom": 177}, {"atoms": "Si2–F9", "group": "F", "length_ang": 1.693, "bond_order": 0.51, "charge": -0.61, "hydrogen_bonds_accepted": 1, "angle_from_the_leaving_atom": 85}]}, {"point": "the products' complex", "molecules": "Si₂H₅O₂F₄⁻ + SiH₄O + 2 H₂O", "free_energy_at_25_C_kJ_per_mol": {"ωB97M-V": -5.7, "PBE0-D3(BJ)": 9.3, "r²SCAN-D4": -11.3, "LC-ωPBE-D3(BJ)": 8.1, "CCSD(T)": 6.5, "ωB97M-V in C-PCM": -5.6}, "energy_without_thermal_terms_by_ωB97M-V_kJ_per_mol": -101.1, "centre": "Si2", "centre's_charge": 1.97, "centre's_neighbours": [{"atoms": "Si2–O6", "group": "OH(Si), which leaves", "length_ang": 3.729, "bond_order": 0, "charge": -0.91, "hydrogen_bonds_accepted": 1}, {"atoms": "Si2–F1", "group": "F", "length_ang": 1.711, "bond_order": 0.5, "charge": -0.63, "hydrogen_bonds_accepted": 1}, {"atoms": "Si2–F3", "group": "F", "length_ang": 1.693, "bond_order": 0.51, "charge": -0.63, "hydrogen_bonds_accepted": 0}, {"atoms": "Si2–O4", "group": "O(Si)", "length_ang": 1.745, "bond_order": 0.54, "charge": -1.0, "hydrogen_bonds_accepted": 1}, {"atoms": "Si2–F8", "group": "F", "length_ang": 1.701, "bond_order": 0.5, "charge": -0.64, "hydrogen_bonds_accepted": 0}, {"atoms": "Si2–F9", "group": "F", "length_ang": 1.685, "bond_order": 0.53, "charge": -0.64, "hydrogen_bonds_accepted": 0}, {"atoms": "Si2–O10", "group": "OH₂", "length_ang": 1.908, "bond_order": 0.39, "charge": -0.71, "hydrogen_bonds_accepted": 0}]}], "barrier": {"at_25_C_kJ_per_mol": {"ωB97M-V": 32.8, "PBE0-D3(BJ)": 45.9, "r²SCAN-D4": 29.6, "LC-ωPBE-D3(BJ)": 43.6, "CCSD(T)": 50.8, "ωB97M-V in C-PCM": 39.6}, "range_over_the_methods_kJ_per_mol": 21.2, "that_range_as_percent_of_ωB97M-V's_barrier": 65, "by_ωB97M-V_it_runs": "from the separate reactants to saddle 2", "its_parts_by_ωB97M-V_kJ_per_mol": {"energy_in_a_vacuum": -40.3, "the_continuum": -11.1, "zero_point_energy": 12.0, "thermal_enthalpy": -8.8, "minus_T_times_entropy": 81.1}, "the_same_rise_by_the_structures'_B3LYP-D4_kJ_per_mol": 57.7}, "rates": [{"celsius": 25, "barrier_by_ωB97M-V_kJ_per_mol": 32.8, "log10_of_the_rate_per_second_with_1_mol_per_L_of_etchant": {"ωB97M-V": 7.0, "PBE0-D3(BJ)": 4.8, "r²SCAN-D4": 7.6, "LC-ωPBE-D3(BJ)": 5.1, "CCSD(T)": 3.9, "ωB97M-V in C-PCM": 5.9}, "log10_of_the_dilute_rate_constant_from_the_separate_reactants_by_ωB97M-V_L_per_mol_s": 7.0}, {"celsius": 80, "barrier_by_ωB97M-V_kJ_per_mol": 46.4, "log10_of_the_rate_per_second_with_1_mol_per_L_of_etchant": {"ωB97M-V": 6.0, "PBE0-D3(BJ)": 4.1, "r²SCAN-D4": 6.7, "LC-ωPBE-D3(BJ)": 4.4, "CCSD(T)": 3.3, "ωB97M-V in C-PCM": 5.0}}], "another_path": {"mechanism": "associative: the centre takes a new group, and the bond breaks afterwards", "points": ["the reactants' complex", "saddle 1", "intermediate 1", {"point": "saddle 4", "what": "Between the two ends of its descents, Si2–F8 forms, H19 moves from O11 to O12, H21 moves from O12 to O6 and H22 moves from F8 to O11.", "unstable_mode_per_cm": "126i", "that_mode_mostly_changes": ["Si2–F8", "O11–H22"], "free_energy_at_25_C_kJ_per_mol": {"ωB97M-V": 33.9, "PBE0-D3(BJ)": 46.5, "r²SCAN-D4": 25.4, "LC-ωPBE-D3(BJ)": 45.3, "CCSD(T)": 50.2, "ωB97M-V in C-PCM": 37.2}, "energy_without_thermal_terms_by_ωB97M-V_kJ_per_mol": -48.2, "centre": "Si2", "centre's_charge": 1.95, "centre's_neighbours": [{"atoms": "Si2–O6", "group": "O(Si), which leaves", "length_ang": 1.725, "bond_order": 0.58, "charge": -1.01, "hydrogen_bonds_accepted": 1}, {"atoms": "Si2–F1", "group": "F", "length_ang": 1.677, "bond_order": 0.55, "charge": -0.63, "hydrogen_bonds_accepted": 0, "angle_from_the_leaving_atom": 163}, {"atoms": "Si2–F3", "group": "F", "length_ang": 1.682, "bond_order": 0.52, "charge": -0.63, "hydrogen_bonds_accepted": 0, "angle_from_the_leaving_atom": 89}, {"atoms": "Si2–O4", "group": "O(Si)", "length_ang": 1.697, "bond_order": 0.59, "charge": -1.01, "hydrogen_bonds_accepted": 1, "angle_from_the_leaving_atom": 99}, {"atoms": "Si2–F8", "group": "FH", "length_ang": 2.226, "bond_order": 0.2, "charge": -0.53, "hydrogen_bonds_accepted": 0, "angle_from_the_leaving_atom": 83}, {"atoms": "Si2–F9", "group": "F", "length_ang": 1.687, "bond_order": 0.52, "charge": -0.62, "hydrogen_bonds_accepted": 0, "angle_from_the_leaving_atom": 90}], "other_changing_bonds": [{"atoms": "F8–H22", "length_ang": 1.075, "bond_order": 0.47}, {"atoms": "O11–H22", "length_ang": 1.295, "bond_order": 0.34}]}, "intermediate 3", "saddle 3", "the products' complex"], "barrier_at_25_C_kJ_per_mol": {"ωB97M-V": 33.9, "PBE0-D3(BJ)": 46.5, "r²SCAN-D4": 29.6, "LC-ωPBE-D3(BJ)": 45.3, "CCSD(T)": 50.2, "ωB97M-V in C-PCM": 37.2}}, "a_third_path": {"mechanism": "associative: the centre takes a new group, and the bond breaks afterwards", "points": ["the reactants' complex", "saddle 1", "intermediate 1", {"point": "saddle 5", "what": "Between the two ends of its descents, Si2–F8 forms and H22 moves from F8 to O11.", "unstable_mode_per_cm": "136i", "that_mode_mostly_changes": ["Si2–F8", "O11–H22", "F8–H22"], "free_energy_at_25_C_kJ_per_mol": {"ωB97M-V": 34.5, "PBE0-D3(BJ)": 46.4, "r²SCAN-D4": 25.0, "LC-ωPBE-D3(BJ)": 47.7, "CCSD(T)": 51.6, "ωB97M-V in C-PCM": 36.5}, "energy_without_thermal_terms_by_ωB97M-V_kJ_per_mol": -56.3, "centre": "Si2", "centre's_charge": 1.96, "centre's_neighbours": [{"atoms": "Si2–O6", "group": "O(Si), which leaves", "length_ang": 1.724, "bond_order": 0.58, "charge": -1.0, "hydrogen_bonds_accepted": 1}, {"atoms": "Si2–F1", "group": "F", "length_ang": 1.672, "bond_order": 0.55, "charge": -0.63, "hydrogen_bonds_accepted": 0, "angle_from_the_leaving_atom": 162}, {"atoms": "Si2–F3", "group": "F", "length_ang": 1.696, "bond_order": 0.5, "charge": -0.6, "hydrogen_bonds_accepted": 1, "angle_from_the_leaving_atom": 88}, {"atoms": "Si2–O4", "group": "O(Si)", "length_ang": 1.679, "bond_order": 0.63, "charge": -1.03, "hydrogen_bonds_accepted": 0, "angle_from_the_leaving_atom": 100}, {"atoms": "Si2–F8", "group": "FH", "length_ang": 2.308, "bond_order": 0.17, "charge": -0.55, "hydrogen_bonds_accepted": 0, "angle_from_the_leaving_atom": 82}, {"atoms": "Si2–F9", "group": "F", "length_ang": 1.687, "bond_order": 0.52, "charge": -0.62, "hydrogen_bonds_accepted": 0, "angle_from_the_leaving_atom": 90}], "other_changing_bonds": [{"atoms": "F8–H22", "length_ang": 1.089, "bond_order": 0.46}, {"atoms": "O11–H22", "length_ang": 1.276, "bond_order": 0.36}]}, {"point": "intermediate 4", "what": "an adduct", "molecules": "Si₃H₆O₂F₄²⁻ + H₃O⁺ + 2 H₂O", "free_energy_at_25_C_kJ_per_mol": {"ωB97M-V": 14.7, "PBE0-D3(BJ)": 24.8, "r²SCAN-D4": 1.9, "LC-ωPBE-D3(BJ)": 25.3, "CCSD(T)": 32.2, "ωB97M-V in C-PCM": 19.3}, "energy_without_thermal_terms_by_ωB97M-V_kJ_per_mol": -84.9, "centre": "Si2", "centre's_charge": 1.94, "centre's_neighbours": [{"atoms": "Si2–O6", "group": "O(Si), which leaves", "length_ang": 1.769, "bond_order": 0.52, "charge": -1.01, "hydrogen_bonds_accepted": 1}, {"atoms": "Si2–F1", "group": "F", "length_ang": 1.705, "bond_order": 0.51, "charge": -0.65, "hydrogen_bonds_accepted": 0, "angle_from_the_leaving_atom": 91}, {"atoms": "Si2–F3", "group": "F", "length_ang": 1.708, "bond_order": 0.51, "charge": -0.65, "hydrogen_bonds_accepted": 0, "angle_from_the_leaving_atom": 179}, {"atoms": "Si2–O4", "group": "O(Si)", "length_ang": 1.811, "bond_order": 0.48, "charge": -0.97, "hydrogen_bonds_accepted": 1, "angle_from_the_leaving_atom": 90}, {"atoms": "Si2–F8", "group": "F", "length_ang": 1.718, "bond_order": 0.48, "charge": -0.62, "hydrogen_bonds_accepted": 1, "angle_from_the_leaving_atom": 89}, {"atoms": "Si2–F9", "group": "F", "length_ang": 1.72, "bond_order": 0.47, "charge": -0.63, "hydrogen_bonds_accepted": 0, "angle_from_the_leaving_atom": 91}]}, {"point": "saddle 6", "what": "Between the two ends of its descents, H25 moves from O11 to O6.", "unstable_mode_per_cm": "514i", "that_mode_mostly_changes": ["O6–H25", "O11–H25"], "free_energy_at_25_C_kJ_per_mol": {"ωB97M-V": 8.1, "PBE0-D3(BJ)": 18.0, "r²SCAN-D4": -4.7, "LC-ωPBE-D3(BJ)": 18.0, "CCSD(T)": 25.3, "ωB97M-V in C-PCM": 10.7}, "energy_without_thermal_terms_by_ωB97M-V_kJ_per_mol": -85.8, "note": "By ωB97M-V, with the thermal terms, it lies under a neighbouring minimum, and so is no barrier from that side.", "centre": "Si2", "centre's_charge": 1.95, "centre's_neighbours": [{"atoms": "Si2–O6", "group": "O(Si), which leaves", "length_ang": 1.851, "bond_order": 0.43, "charge": -0.91, "hydrogen_bonds_accepted": 1}, {"atoms": "Si2–F1", "group": "F", "length_ang": 1.702, "bond_order": 0.51, "charge": -0.65, "hydrogen_bonds_accepted": 0, "angle_from_the_leaving_atom": 88}, {"atoms": "Si2–F3", "group": "F", "length_ang": 1.715, "bond_order": 0.48, "charge": -0.62, "hydrogen_bonds_accepted": 0, "angle_from_the_leaving_atom": 88}, {"atoms": "Si2–O4", "group": "O(Si)", "length_ang": 1.758, "bond_order": 0.54, "charge": -1.01, "hydrogen_bonds_accepted": 1, "angle_from_the_leaving_atom": 90}, {"atoms": "Si2–F8", "group": "F", "length_ang": 1.696, "bond_order": 0.52, "charge": -0.65, "hydrogen_bonds_accepted": 0, "angle_from_the_leaving_atom": 178}, {"atoms": "Si2–F9", "group": "F", "length_ang": 1.71, "bond_order": 0.48, "charge": -0.62, "hydrogen_bonds_accepted": 1, "angle_from_the_leaving_atom": 89}], "other_changing_bonds": [{"atoms": "O6–H25", "length_ang": 1.226, "bond_order": 0.39}, {"atoms": "O11–H25", "length_ang": 1.192, "bond_order": 0.44}]}, "intermediate 3", "saddle 3", "the products' complex"], "barrier_at_25_C_kJ_per_mol": {"ωB97M-V": 34.5, "PBE0-D3(BJ)": 46.4, "r²SCAN-D4": 29.6, "LC-ωPBE-D3(BJ)": 47.7, "CCSD(T)": 51.6, "ωB97M-V in C-PCM": 36.5}}, "other_minima": [{"point": "intermediate 5", "what": "an adduct", "molecules": "Si₃H₈O₃F₃⁻ + HF + 2 H₂O", "free_energy_at_25_C_kJ_per_mol": {"ωB97M-V": 19.7, "PBE0-D3(BJ)": 31.2, "r²SCAN-D4": 14.6, "LC-ωPBE-D3(BJ)": 27.7, "CCSD(T)": 35.6, "ωB97M-V in C-PCM": 18.9}, "energy_without_thermal_terms_by_ωB97M-V_kJ_per_mol": -73.3, "centre": "Si2", "centre's_charge": 1.94, "centre's_neighbours": [{"atoms": "Si2–O6", "group": "O(Si), which leaves", "length_ang": 1.798, "bond_order": 0.48, "charge": -0.95, "hydrogen_bonds_accepted": 1}, {"atoms": "Si2–F1", "group": "F", "length_ang": 1.688, "bond_order": 0.52, "charge": -0.64, "hydrogen_bonds_accepted": 0, "angle_from_the_leaving_atom": 89}, {"atoms": "Si2–F3", "group": "F", "length_ang": 1.703, "bond_order": 0.51, "charge": -0.64, "hydrogen_bonds_accepted": 0, "angle_from_the_leaving_atom": 177}, {"atoms": "Si2–O4", "group": "O(Si)", "length_ang": 1.722, "bond_order": 0.56, "charge": -1.03, "hydrogen_bonds_accepted": 0, "angle_from_the_leaving_atom": 88}, {"atoms": "Si2–F9", "group": "F", "length_ang": 1.692, "bond_order": 0.52, "charge": -0.64, "hydrogen_bonds_accepted": 0, "angle_from_the_leaving_atom": 92}, {"atoms": "Si2–O10", "group": "OH₂", "length_ang": 1.911, "bond_order": 0.39, "charge": -0.71, "hydrogen_bonds_accepted": 0, "angle_from_the_leaving_atom": 89}]}], "net_reaction": {"about": "That bond's reaction with the neutral reagent, between separate molecules in the continuum with no explicit water, each at 1 mol/L but for water, which is pure. Against eight measured equilibria, ωB97M-V's net reactions are 28 kJ/mol (109%) too favourable for the four in which HF replaces a borate's OH, and 6 (47%) off on average for the rest. Against the NBS tables (Wagman et al., J. Phys. Chem. Ref. Data 11, Suppl. 2, 1982), ωB97M-V in SMD hydrates a lone HF 14 kJ/mol (43%) too weakly, and a water 4 kJ/mol (16%) too strongly, which by itself makes the side with HF too high.", "smiles": "F + F[Si](F)(O[SiH3])O[SiH3] >> F[Si](F)(F)O[SiH3] + O[SiH3]", "free_energy_at_25_C_kJ_per_mol": {"ωB97M-V": -13.7, "PBE0-D3(BJ)": -11.6, "r²SCAN-D4": -17.3, "LC-ωPBE-D3(BJ)": -9.1, "CCSD(T)": -13.4, "ωB97M-V in C-PCM": -10.6}, "energy_without_thermal_terms_by_ωB97M-V_kJ_per_mol": -11.5}, "other_saddles_or_held_points": {"about": "These are the structures' own B3LYP-D4 energies, with no thermal terms, above the reactants' complex. None is on the paths above.", "list": [{"between": ["intermediate 5", "intermediate 1"], "is_a_saddle": true, "energy_kJ_per_mol": 3.4, "changing_bonds_ang": ["Si–O 2.98"]}, {"between": ["intermediate 5", "an adduct"], "is_a_saddle": true, "energy_kJ_per_mol": 5.0, "changing_bonds_ang": ["O–H 1.17", "F–H 1.31", "O–H 1.08", "O–H 1.26"]}, {"between": ["intermediate 5", "an adduct"], "is_a_saddle": true, "energy_kJ_per_mol": 5.8, "changing_bonds_ang": ["O–H 1.48", "F–H 1.42", "O–H 1.04", "O–H 1.27", "O–H 1.04", "O–H 1.15"]}, {"between": ["the reactants' complex", "an adduct"], "is_a_saddle": true, "energy_kJ_per_mol": 11.1, "changing_bonds_ang": ["Si–O 2.32", "F–H 1.14", "F–H 1.14"]}, {"between": ["the products' complex", "an adduct"], "is_a_saddle": true, "energy_kJ_per_mol": 13.2, "changing_bonds_ang": ["Si–O 2.57"]}, {"between": ["the products' complex", "an adduct"], "is_a_saddle": true, "energy_kJ_per_mol": 17.0, "changing_bonds_ang": ["Si–O 2.67", "F–H 1.10", "O–H 1.25"]}, {"between": ["intermediate 5", "an adduct"], "is_a_saddle": true, "energy_kJ_per_mol": 26.8, "changing_bonds_ang": ["O–H 1.50", "O–H 1.04", "O–H 1.15", "O–H 1.50", "O–H 1.04", "O–H 1.28"]}]}, "starts_in_the_search": 9088, "series": ["Si–OSiH₃, with F or OSiH₃ on the centre, in which what changes is the number of OSiH₃ groups on the centre", "Si(OSiH₃)–OSiH₃, with OH or F on the centre, in which what changes is the number of F groups on the centre", "Si(OSiH₃)F₂–OSiH₃ with each etchant"], "structures_ang": {"the separate cluster": ["F 0.261 2.665 0.626", "Si -0.542 1.388 0.104", "F -1.991 1.951 -0.260", "O 0.155 0.840 -1.214", "Si 0.895 -0.224 -2.245", "O -0.681 0.331 1.283", "Si -0.407 -1.057 2.145", "H 0.279 -0.064 -3.579", "H 0.693 -1.600 -1.737", "H 2.336 0.105 -2.293", "H 0.588 -1.880 1.422", "H 0.105 -0.674 3.479", "H -1.691 -1.781 2.269"], "the reactants' complex": ["F -2.684 0.619 2.473", "Si -1.626 0.390 1.289", "F -0.264 0.158 2.088", "O -1.599 1.745 0.448", "Si -1.366 2.514 -1.004", "O -2.092 -0.929 0.522", "Si -2.070 -1.892 -0.827", "F 0.353 -0.024 -0.746", "F 0.808 -0.117 -3.043", "O 2.194 1.633 0.425", "O 3.139 -0.389 2.190", "O 1.727 -1.960 0.449", "H 0.046 2.917 -1.149", "H -1.789 1.639 -2.117", "H -2.223 3.721 -0.967", "H -0.865 -2.746 -0.823", "H -2.138 -1.067 -2.051", "H -3.278 -2.745 -0.737", "H 4.078 -0.609 2.102", "H 1.091 -2.572 0.850", "H 0.601 -0.075 -2.047", "H 2.667 -1.041 1.614", "H 2.602 1.022 1.075", "H 1.513 1.079 -0.015", "H 1.174 -1.273 -0.001"], "saddle 1": ["F 3.007 -2.889 -0.760", "Si 1.858 -1.728 -0.733", "F 2.763 -0.544 -1.336", "O 1.584 -1.670 0.855", "Si 0.724 -0.839 2.001", "O 0.790 -2.396 -1.741", "Si -0.674 -2.121 -2.463", "F 1.114 2.132 -1.209", "F 0.380 -0.064 -0.751", "O 0.485 3.677 1.078", "O -2.136 0.752 -0.203", "O -1.805 2.350 1.995", "H -0.728 -1.043 1.817", "H 1.061 0.600 1.979", "H 1.134 -1.417 3.303", "H -0.627 -0.924 -3.330", "H -0.940 -3.317 -3.297", "H -1.742 -1.990 -1.448", "H 0.826 1.183 -1.025", "H -0.310 3.215 1.431", "H 0.729 3.163 0.285", "H -1.246 0.388 -0.408", "H -2.691 -0.027 -0.047", "H -1.955 1.720 1.246", "H -1.601 1.788 2.758"], "intermediate 1": ["F 2.695 -0.456 0.131", "Si 1.236 0.219 0.732", "F -0.171 0.902 1.405", "O 0.405 -1.190 0.401", "Si 0.919 -2.686 -0.106", "O 1.271 1.423 -0.418", "Si 2.376 1.809 -1.595", "F 1.978 0.420 2.178", "F -3.874 -0.755 1.064", "O -2.010 -0.271 3.130", "O -1.435 2.007 -1.139", "O -2.155 -0.559 -0.600", "H 1.912 -3.250 0.838", "H 1.492 -2.624 -1.470", "H -0.289 -3.543 -0.124", "H 1.843 3.013 -2.273", "H 3.696 2.122 -0.999", "H 2.513 0.713 -2.582", "H -3.143 -0.661 0.339", "H -1.325 0.127 2.560", "H -2.738 -0.468 2.511", "H -0.499 1.918 -0.858", "H -1.393 2.232 -2.081", "H -2.001 0.390 -0.853", "H -1.305 -0.834 -0.189"], "saddle 2": ["F -0.856 0.745 -2.733", "Si -0.361 0.192 -1.232", "F -1.802 0.852 -0.588", "O 0.270 0.064 0.374", "Si -0.389 0.451 1.829", "O -0.913 -1.387 -1.422", "Si -0.647 -2.783 -0.617", "F 0.283 2.292 -1.056", "F 1.191 0.000 -1.836", "O 2.969 0.175 0.630", "O 2.477 2.618 -0.236", "O -3.969 -0.754 0.043", "H -1.652 -0.281 2.094", "H -0.643 1.908 1.960", "H 0.603 0.057 2.861", "H 0.803 -3.098 -0.523", "H -1.319 -3.876 -1.364", "H -1.203 -2.749 0.761", "H -3.676 -1.228 0.835", "H 1.285 2.447 -0.666", "H 2.017 -0.040 0.462", "H 2.473 3.231 0.517", "H 2.781 1.727 0.123", "H 3.471 -0.350 -0.011", "H -3.195 -0.212 -0.207"], "intermediate 2": ["F -2.845 -0.702 1.093", "Si -1.186 -0.366 1.181", "F -0.907 -2.017 1.519", "O -1.100 -0.894 -0.685", "Si -1.455 -2.412 -1.322", "O 0.528 -0.064 1.118", "Si 1.812 -1.078 1.120", "F -1.479 1.201 0.634", "F -1.302 0.053 2.806", "O 0.782 3.074 -1.296", "O 0.244 0.611 -2.239", "O 1.278 2.526 1.323", "H -1.551 -2.213 -2.786", "H -0.381 -3.382 -1.025", "H -2.743 -2.871 -0.771", "H 1.948 -1.826 2.397", "H 1.759 -2.058 0.006", "H 3.029 -0.244 0.945", "H 1.112 0.210 -2.400", "H -0.552 -0.254 -1.282", "H 0.947 1.590 1.299", "H 0.436 1.524 -1.885", "H 0.000 3.644 -1.357", "H 0.944 2.959 -0.323", "H 0.682 2.988 1.931"], "intermediate 3": ["F 0.739 -2.359 -1.294", "Si 0.712 -1.392 0.096", "F -0.974 -1.595 0.182", "O 0.632 -0.284 1.437", "Si 1.834 0.498 2.229", "O 0.397 0.097 -1.082", "Si 1.520 0.791 -2.126", "F 1.021 -2.720 1.080", "F 2.367 -1.050 -0.134", "O -1.811 0.876 1.843", "O -2.995 -1.111 -1.589", "O -1.825 1.283 -0.847", "H 1.206 1.202 3.378", "H 2.507 1.516 1.384", "H 2.864 -0.431 2.760", "H 0.734 1.713 -2.978", "H 2.146 -0.261 -2.950", "H 2.540 1.554 -1.379", "H -2.427 0.575 -1.175", "H -3.844 -1.362 -1.195", "H -0.936 0.419 1.751", "H -2.315 -1.452 -0.970", "H -1.641 1.637 2.417", "H -0.517 0.593 -0.978", "H -1.936 1.262 0.139"], "saddle 3": ["F -0.337 -2.249 0.945", "Si -0.830 -0.766 1.480", "F -2.390 -1.171 0.978", "O -1.124 0.850 1.123", "Si -2.497 1.618 0.609", "O -0.274 -0.542 -1.312", "Si -0.116 -1.977 -2.111", "F -1.126 -0.983 3.071", "F 0.805 -0.383 1.697", "O 1.094 2.525 0.878", "O 3.033 -1.026 0.211", "O 1.899 1.041 -1.311", "H -2.937 1.146 -0.724", "H -2.143 3.055 0.515", "H -3.602 1.458 1.584", "H 1.058 -2.758 -1.642", "H 0.052 -1.746 -3.572", "H -1.360 -2.747 -1.888", "H 2.457 0.361 -0.870", "H 2.889 -1.860 -0.261", "H 0.326 1.933 1.048", "H 2.245 -0.928 0.785", "H 0.707 3.394 0.693", "H 1.671 1.667 -0.584", "H 0.499 0.089 -1.342"], "the products' complex": ["F -0.928 2.754 -0.202", "Si 0.255 1.539 0.022", "F -0.297 0.761 -1.377", "O 1.326 0.199 0.343", "Si 2.361 -0.038 1.595", "O 0.904 -1.959 -1.095", "Si 0.557 -1.862 -2.711", "F 0.709 2.285 1.482", "F 1.402 2.418 -0.845", "O -1.078 0.599 1.013", "O -1.200 -2.029 0.693", "O -3.412 1.847 0.537", "H 3.046 -1.332 1.343", "H 1.659 -0.134 2.900", "H 3.394 1.025 1.684", "H -0.883 -1.609 -2.960", "H 0.899 -3.187 -3.286", "H 1.371 -0.815 -3.376", "H 1.090 -1.098 -0.613", "H -1.113 -0.399 0.897", "H -0.955 -2.505 1.501", "H -2.002 0.950 0.909", "H -3.822 2.256 1.315", "H -0.464 -2.195 0.060", "H -2.818 2.531 0.172"], "saddle 4": ["F -1.595 -2.245 -0.173", "Si -0.564 -0.935 0.007", "F -0.827 -0.549 -1.608", "O 0.896 -1.777 -0.196", "Si 1.979 -1.815 -1.428", "O 0.063 0.653 0.249", "Si 0.585 1.368 1.634", "F -2.522 0.085 0.287", "F -0.671 -1.143 1.678", "O 1.713 -3.120 2.099", "O -2.835 2.056 -0.992", "O -0.340 2.410 -1.778", "H 3.170 -2.557 -0.948", "H 1.427 -2.515 -2.616", "H 2.393 -0.447 -1.833", "H 1.168 2.676 1.237", "H 1.638 0.572 2.313", "H -0.519 1.627 2.592", "H -1.926 2.317 -1.335", "H 1.156 -2.776 2.813", "H -0.068 1.740 -1.099", "H -2.660 0.988 -0.281", "H 1.399 -2.638 1.301", "H 0.073 3.241 -1.497", "H -3.134 2.785 -0.424"], "saddle 5": ["F -1.191 -2.421 0.625", "Si -0.049 -1.200 0.645", "F -0.453 -0.875 -0.971", "O 1.306 -2.152 0.363", "Si 2.803 -1.829 -0.211", "O 0.687 0.358 0.718", "Si 1.235 1.189 2.030", "F -1.961 0.029 1.048", "F -0.066 -1.273 2.330", "O 0.011 2.090 -1.313", "O -2.524 1.520 -0.699", "O -2.693 -0.517 -2.488", "H 3.492 -3.123 -0.442", "H 2.751 -1.082 -1.495", "H 3.605 -1.035 0.755", "H 1.885 2.415 1.501", "H 2.243 0.424 2.805", "H 0.138 1.602 2.939", "H -2.767 0.891 -1.427", "H 0.374 2.948 -1.047", "H -1.911 -0.845 -1.997", "H -2.229 0.729 0.259", "H 0.336 1.445 -0.636", "H -3.390 -1.169 -2.316", "H -1.632 1.878 -0.975"], "intermediate 4": ["F 1.216 -0.094 -2.787", "Si 1.019 -0.255 -1.101", "F 2.698 -0.018 -0.899", "O 0.850 -0.431 0.693", "Si 1.299 -1.738 1.591", "O -0.726 -0.473 -1.298", "Si -1.536 -1.820 -1.747", "F 0.772 1.439 -0.953", "F 1.272 -1.953 -1.216", "O -2.231 1.367 -0.054", "O 1.133 3.199 1.049", "O -0.502 1.326 1.829", "H 0.424 -2.915 1.373", "H 1.162 -1.329 3.014", "H 2.708 -2.133 1.355", "H -1.479 -2.903 -0.732", "H -1.067 -2.373 -3.044", "H -2.965 -1.434 -1.907", "H 0.083 0.557 1.380", "H 1.148 2.702 0.201", "H -3.087 0.953 0.135", "H 0.761 4.068 0.834", "H -1.715 0.693 -0.583", "H -1.293 1.409 1.180", "H 0.057 2.157 1.687"], "saddle 6": ["F -0.069 -2.568 1.076", "Si -0.501 -0.922 1.079", "F -2.115 -1.355 0.691", "O -0.916 0.786 1.027", "Si -2.398 1.476 0.952", "O -0.156 -0.882 -0.739", "Si -1.096 -1.582 -1.919", "F -0.826 -1.004 2.742", "F 1.132 -0.507 1.370", "O 3.398 -0.885 -0.066", "O 1.647 0.546 -1.485", "O 0.991 2.485 0.163", "H -3.076 1.247 -0.350", "H -2.204 2.942 1.106", "H -3.302 1.018 2.038", "H -1.375 -3.003 -1.619", "H -0.295 -1.497 -3.166", "H -2.367 -0.852 -2.128", "H 0.321 1.882 0.586", "H 1.511 1.374 -0.926", "H 2.680 -0.857 0.603", "H 2.454 0.100 -1.103", "H 4.152 -0.437 0.348", "H 1.656 2.654 0.847", "H 0.755 -0.159 -1.127"], "intermediate 5": ["F 0.326 -0.539 2.553", "Si -0.637 -0.446 1.170", "F -1.784 0.492 2.009", "O -1.463 -0.232 -0.325", "Si -2.906 0.361 -0.784", "O 0.629 -1.348 0.265", "Si 0.447 -1.855 -1.304", "F 2.819 -1.611 1.188", "F -1.450 -1.876 1.570", "O 0.312 1.174 0.816", "O 0.285 2.217 -1.650", "O 2.917 1.116 1.383", "H -3.014 1.826 -0.552", "H -4.041 -0.299 -0.084", "H -3.058 0.116 -2.242", "H 1.644 -2.700 -1.564", "H 0.468 -0.750 -2.290", "H -0.752 -2.699 -1.506", "H 1.848 -1.516 0.818", "H 1.282 1.174 1.063", "H -0.476 2.800 -1.800", "H 0.252 1.525 -0.116", "H 3.113 1.420 2.283", "H 0.183 1.507 -2.305", "H 3.056 0.144 1.403"]}, "run_times": ["search by a learned potential (OrbMol-v2) plus a model of solvation (25 atoms): 809 s on 32 vCPUs (AMD EPYC).", "convergence of saddles, with the descents to their ends, by B3LYP-D4 in C-PCM water, in PySCF, 13 runs (25 atoms): 323 to 1,157 s each on 8 vCPUs (AMD EPYC, Intel Xeon).", "relaxation of the lowest candidates by B3LYP-D4 in C-PCM water, in PySCF, 8 runs (25 atoms): 215 to 455 s each on 8 vCPUs (AMD EPYC).", "vibrations by B3LYP-D4 in C-PCM water, in PySCF, 14 runs (13 to 25 atoms): 110 to 1,251 s each on 16 vCPUs (AMD EPYC, Intel Xeon).", "def2-TZVPD single points in PySCF, in four functionals in SMD water, and in ωB97M-V also in C-PCM and a vacuum, 23 runs (2 to 25 atoms): 11 to 1,415 s each on 4 vCPUs (AMD EPYC, Intel Xeon).", "search by a learned potential (OrbMol-v2) plus a model of solvation, 2 runs (12 to 13 atoms): 125 to 333 s each on 16 vCPUs (AMD EPYC).", "relaxation of the lowest candidates by B3LYP-D4 in C-PCM water, in PySCF, 5 runs (2 to 13 atoms): 12 to 272 s each on 4 vCPUs (AMD EPYC).", "vibrations by B3LYP-D4 in C-PCM water, in PySCF, 4 runs (2 to 12 atoms): 7 to 189 s each on 4 vCPUs (AMD EPYC).", "search by a learned potential (OrbMol-v2) plus a model of solvation, 3 runs (2 to 9 atoms): 11 to 175 s each on 4 vCPUs (AMD EPYC)."]}